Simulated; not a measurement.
{"formula": "TaW2Mo", "space_group": "Imm2", "property": "Bader charges", "method": {"name": "r²SCAN, with Bader's analysis of the density", "program": "our DFT code", "known_error": "In our tests on over 100 crystals, our DFT code's and VASP's mean charges of an element differed by 0.01 e in the median, and by about 0.3 e at most, in perchlorates, where our DFT code's match a calculation with all the electrons."}, "notes": ["Sites are numbered by element in the order of the structure's list, and are given only where an element's atoms differ by 0.05 e or more.", "A Bader charge is not an oxidation state: in a salt it's usually smaller, and in an alloy it also counts how the atoms share the space.", "Our own script averages the atoms' charges, and gives any maximum of the density on a bond between two like atoms of a non-metal or metalloid to those atoms.", "Electrons between the atoms, as in an electride, count as an atom's unless the density has a maximum there.", "The values leave out spin–orbit coupling."], "values": {"mean_charges_e": {"Ta": 0.73, "W": -0.33, "Mo": -0.07}, "charges_of_unlike_sites_e": {"W1": -0.39, "W2": -0.27}, "mean_basin_volumes_Å3": {"Ta": 14.4, "W": 17.4, "Mo": 15.8}}, "structure": {"cell": {"a": 3.192, "b": 4.52, "c": 9.018}, "sites": [["Ta", "2a", 0, 0, 0], ["W", "2a", 0, 0, 0.4984], ["W", "2b", 0, 0.5, 0.2453], ["Mo", "2b", 0, 0.5, 0.752]], "relaxed_in": "r²SCAN", "starting_structure": "a calculated one from the Alexandria database"}, "ground_state": {"method": "r²SCAN", "program": "our DFT code", "energy_above_hull_meV_per_atom": 26, "magnetic_order": "none"}, "notes_on_the_results": {"notes": ["The remaining notes are on the crystal's structure and ground state.", "Another structure of this formula, one from Alexandria in space group Immm, lies 21 meV per atom below the crystal."]}, "run_times": {"this_property": ["Our DFT code, r²SCAN single point with Bader charges (4 atoms, 3,456 k-points): 69 s on 4 vCPUs (Intel Xeon)."]}}